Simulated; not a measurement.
{"formula": "K2CuCr2O8·2H2O", "space_group": "P-1", "property": "orbital make-up of the electronic states", "method": {"name": "r²SCAN+U (U = 3 eV on Cu and 1 eV on Cr), with Löwdin's projections of the states", "program": "our DFT code", "known_error": "In our tests on eleven compounds of Cr to Ni, VASP's U, which acts on other orbitals than our DFT code's, gave the d states 1 to 9 points more of the valence edge, in one made the lowest empty state another band's, and moved the d states' centre up by up to 0.4 eV and the anion's p down by up to 0.6 in the five where those were compared, while another choice of orbitals often changes a share by 10 to 60% of itself."}, "notes": ["Our DFT code projects the states on free atoms' orbitals, made orthogonal by Löwdin's method, and our own script averages over energy, so counts and shares are approximate.", "A shell's centre is the mean energy of the middle 80% of its filled states, over all its element's atoms, and its marks are the means around their 10% and 90% points. Its count includes its share of the bonds, so a formally empty shell has one too.", "What a shell has below the lowest energy that is counted, as in the 2s bands of N, O and F, is left out, so its count can be short.", "Energies are from the valence-band top, and states are counted down to −12 eV, or −17 for K 3p. A shell may have gaps between its marks, so its centre is a mean and needn't be a level. Weight in a distant band can pull a mark far out, and the centre too.", "The U lowers the filled states of the shell that it acts on and raises the empty ones, so these figures depend on its size.", "The shares of the highest filled and the lowest empty state are means over any states that are degenerate with them. Those within 0.3 eV can differ, since a flatter band nearby can outweigh that state.", "The rest of the states lies in shells that aren't named, such as most elements' outer s, or in no orbital, as between the atoms. Most metals' empty p shells aren't projected on, so their neighbours' counts and shares take in part of that weight.", "The remaining notes are on the crystal's structure and ground state.", "In our tests on ten oxides and oxychlorides of divalent Cu, the gap in r²SCAN with a U missed measured ones by 0.4 eV on average, and was from 1.0 too narrow to 0.4 too wide.", "r²SCAN+U can choose the wrong magnetic order, or give one to a crystal that really has none."], "caution": "The crystal's structure or ground state is in some doubt; see the notes after the results.", "values": {"filled_shells": {"K 3p": {"electrons_per_atom": 6.0, "centre_eV": -10.81, "lower_mark_eV": -10.8, "upper_mark_eV": -10.8}, "Cu 3d": {"electrons_per_atom": 9.1, "centre_eV": -3.08, "lower_mark_eV": -5.2, "upper_mark_eV": -1.1}, "Cr 3d": {"electrons_per_atom": 3.9, "centre_eV": -3.57, "lower_mark_eV": -4.3, "upper_mark_eV": -2.7}, "O 2p": {"electrons_per_atom": 4.8, "centre_eV": -2.38, "lower_mark_eV": -5.7, "upper_mark_eV": -0.5}, "H 1s": {"electrons_per_atom": 0.3, "centre_eV": -7.23, "lower_mark_eV": -7.7, "upper_mark_eV": -4.2}}, "shares_within_0.3_eV_of_the_valence_band_top_percent": {"O 2p": 82, "Cu 3d": 15, "Cr 3d": 1, "the rest": 2}, "shares_within_0.3_eV_of_the_conduction_band_bottom_percent": {"Cu 3d": 56, "O 2p": 23, "Cr 3d": 15, "the rest": 6}, "shares_of_the_highest_filled_state_percent": {"O 2p": 82, "Cu 3d": 15, "Cr 3d": 1, "the rest": 2}, "shares_of_the_lowest_empty_state_percent": {"Cu 3d": 54, "O 2p": 23, "Cr 3d": 17, "the rest": 6}}, "structure": {"cell": {"a": 5.795, "b": 6.222, "c": 7.368, "alpha": 110.36, "beta": 95.5, "gamma": 108.04}, "sites": [["K", "2i", 0.3487, 0.6996, 0.2408], ["Cu", "1a", 0, 0, 0], ["Cr", "2i", 0.307, 0.6604, 0.7643], ["O", "2i", 0.0596, 0.9859, 0.2647], ["O", "2i", 0.089, 0.7102, 0.8907], ["O", "2i", 0.215, 0.3616, 0.6272], ["O", "2i", 0.3489, 0.8151, 0.6273], ["O", "2i", 0.4319, 0.2596, 0.0785], ["H", "2i", 0.068, 0.1404, 0.7089], ["H", "2i", 0.1064, 0.1411, 0.3829]], "relaxed_in": "r²SCAN+U (U = 3 eV on Cu and 1 eV on Cr)", "starting_structure": "a calculated one from the Open Quantum Materials Database"}, "ground_state": {"method": "r²SCAN+U", "program": "our DFT code", "energy_above_hull_meV_per_atom": 0, "magnetic_order": "antiferromagnetic", "kind_of_order_is_decided_in_this_method": false}, "notes_on_the_results": {"notes": ["The highest energy at which K 3p holds most of the states is −10.70 eV, and the next band begins 2.95 eV above that.", "The remaining notes are on the crystal's structure and ground state.", "The magnetic order is undecided, since the lowest states are too close to rank with confidence.", "The gap depends on the order: in r²SCAN+U and on the same k-points, another state, with a net moment of 1.0 μB per formula unit, has a gap that is 0.09 eV narrower.", "The electrons with a U may settle in several states, and this is the lowest that a search found in this cell."]}, "run_times": {"this_property": ["Our DFT code, r²SCAN+U single point with density of states (38 atoms, 48 k-points, 486-point k-mesh for the density of states, spin-polarised): 90 s on 16 vCPUs (AMD EPYC)."]}}